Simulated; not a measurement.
{"formula": "HfVRh4Zn2", "space_group": "P4/mmm", "property": "magnetic moments under pressure", "method": {"name": "r²SCAN, from cells of slightly less and more volume with the shape and atoms relaxed, at 0 K", "program": "dft", "known_error": "In our tests of r²SCAN on three strongly magnetic metals, the net moment's fall with pressure was within 12% of the measured one in two of them, but three times too small in YFe₂, and in 29 crystals whose d ln m/d ln V was 1 or more, another meta-GGA found no magnetic order in half, and typically differed by a factor of two in the rest."}, "notes": ["The values leave out spin–orbit coupling.", "The remaining notes are on the crystal's structure and ground state.", "r²SCAN can give a metal moments that are too large, or that the real one lacks, and can choose the wrong order."], "caution": "The crystal's structure or ground state is in some doubt; see the notes after the results.", "structure": {"cell": {"a": 4.291, "c": 6.19}, "sites": [["Hf", "1a", 0, 0, 0], ["V", "1d", 0.5, 0.5, 0.5], ["Rh", "4i", 0, 0.5, 0.2645], ["Zn", "1b", 0, 0, 0.5], ["Zn", "1c", 0.5, 0.5, 0]], "relaxed_in": "r²SCAN", "starting_structure": "a calculated one from the Open Quantum Materials Database"}, "values": {"log_moment_slope_with_log_volume": 2.24, "hydrostatic_bulk_modulus_GPa": 211}, "ground_state": {"method": "r²SCAN", "program": "dft", "energy_above_hull_meV_per_atom": 16, "magnetic_order": "ferromagnetic", "kind_of_order_is_decided_in_this_method": false}, "notes_on_the_results": {"notes": ["With 2% less and more volume (steps of 0.02 in ln V), and the shape and atoms relaxed, in the same magnetic order, the pressure changes by +4.41 and −4.01 GPa, which is a bulk modulus of 211 GPa. Each 1% of volume changes a by 0.34% and c by 0.32%.", "The integral of the spin density's size, which is 0.14 μB per atom, changes by −4.42% when squeezed and by +4.53% when stretched, so d ln m/d ln V is 2.24. The net moment changes by −0.028 and +0.027 μB per formula unit.", "The remaining notes are on the crystal's structure and ground state.", "The magnetic order is undecided, since the lowest states are too close to rank with confidence."]}, "run_times": {"this_property": ["r²SCAN relaxation in a fixed cell, 5 runs (8 atoms, 768 k-points, spin-polarised): from 12 s (1 step) to 24 s (3 steps) on 16 vCPUs (AMD EPYC), summing to 89 s."]}}